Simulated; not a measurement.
{"series": "The ions of Zr(NH2)X, in the gas", "what_changes": "the ligand X", "about": "These values are gathered from the members' own records, and the series may have further members that aren't given here. A pair of members is compared in the methods that have both. The methods disagree on it if two put it in opposite orders, each by more than any stated margin, and it's otherwise too close to tell if one is within that margin. Signs are counted likewise. A percentage is null where the mean size is within the margin. Agreement between methods doesn't show that they're right.", "quantities": [{"quantity": "the vertical ionisation energy, in eV", "methods_and_checks": ["Single points in PySCF, in a triple-zeta basis with diffuse functions (quadruple zeta for CCSD(T)), on ωB97X-D3(BJ) structures, with a shared spin–orbit shift and, unless the value is vertical, zero-point energy. A member may never have been made. The check that follows covers only the members that are marked as within it. On 24 measured vertical ionisation energies of transition metals' compounds (d⁰ and d¹⁰ halides and oxides, metallocenes and two carbonyls), ωB97M-V is off by a mean of 0.22 eV (2.3%), which passes the limit of 5% that was set beforehand, as do its trends."], "members": [{"member": "ZrCp(NH2) (X = Cp)", "ωB97M-V": 5.63, "PBE0-D3(BJ)": 5.76, "r²SCAN-D4": 5.87, "B2GP-PLYP-D3(BJ)": 5.74, "CCSD(T)": 5.83}, {"member": "ZrF(NH2) (X = F)", "note": "The singlet of ZrF(NH2) lies too close to its triplet to be sure of its spin.", "ωB97M-V": 6.56, "PBE0-D3(BJ)": 6.72, "r²SCAN-D4": 6.75, "B2GP-PLYP-D3(BJ)": 6.67, "CCSD(T)": 6.73}, {"member": "ZrCl(NH2) (X = Cl)", "note": "The singlet of ZrCl(NH2) lies too close to its triplet to be sure of its spin.", "ωB97M-V": 6.68, "PBE0-D3(BJ)": 6.81, "r²SCAN-D4": 6.85, "B2GP-PLYP-D3(BJ)": 6.77, "CCSD(T)": 6.83}, {"member": "Zr(NH2)2 (X = NH2, amido)", "note": "The methods disagree on the spin of Zr(NH2)2: the triplet is lower in PBE0-D3(BJ) and r²SCAN-D4, by up to 0.05 eV. The relaxed Zr(NH2)2 is taken as the singlet in every method. The lowest state of Zr(NH2)2⁺ at the neutral's structure differs from the neutral's by more than one electron's orbital, so a spectrum's first strong band may be another's. Its own record has more doubts.", "ωB97M-V": 6.07, "PBE0-D3(BJ)": 6.08, "r²SCAN-D4": 6.1, "B2GP-PLYP-D3(BJ)": 6.09, "CCSD(T)": 6.26}, {"member": "Zr(NH2)(NMe2) (X = NMe2, dimethylamido)", "note": "The methods disagree on the spin of Zr(NH2)(NMe2): the triplet is lower in PBE0-D3(BJ) and r²SCAN-D4, by up to 0.04 eV. The relaxed Zr(NH2)(NMe2) is taken as the singlet in every method. The lowest state of Zr(NH2)(NMe2)⁺ at the neutral's structure differs from the neutral's by more than one electron's orbital, so a spectrum's first strong band may be another's. Its own record has more doubts.", "ωB97M-V": 5.83, "PBE0-D3(BJ)": 5.83, "r²SCAN-D4": 5.8, "B2GP-PLYP-D3(BJ)": 5.83, "CCSD(T)": 6.01}], "agreement": {"margin": 0.05, "all methods": {"on_each_member's_sign": {"agree": 5, "disagree": 0}, "on_each_pair's_order": {"agree": 9, "disagree": 1}}, "PBE0-D3(BJ) against ωB97M-V": {"on_each_member's_sign": {"agree": 5, "disagree": 0}, "on_each_pair's_order": {"agree": 10, "disagree": 0}, "mean_difference": 0.086, "mean_absolute_difference_as_percent_of_the_mean_size": 1.4, "mean_absolute_difference_in_changes_between_members_as_percent_of_their_mean_size": 15.5}, "r²SCAN-D4 against ωB97M-V": {"on_each_member's_sign": {"agree": 5, "disagree": 0}, "on_each_pair's_order": {"agree": 9, "disagree": 1}, "mean_difference": 0.12, "mean_absolute_difference_as_percent_of_the_mean_size": 2.1, "mean_absolute_difference_in_changes_between_members_as_percent_of_their_mean_size": 24.7}, "B2GP-PLYP-D3(BJ) against ωB97M-V": {"on_each_member's_sign": {"agree": 5, "disagree": 0}, "on_each_pair's_order": {"agree": 10, "disagree": 0}, "mean_difference": 0.066, "mean_absolute_difference_as_percent_of_the_mean_size": 1.1, "mean_absolute_difference_in_changes_between_members_as_percent_of_their_mean_size": 11.0}, "CCSD(T) against ωB97M-V": {"on_each_member's_sign": {"agree": 5, "disagree": 0}, "on_each_pair's_order": {"agree": 10, "disagree": 0}, "mean_difference": 0.178, "mean_absolute_difference_as_percent_of_the_mean_size": 2.9, "mean_absolute_difference_in_changes_between_members_as_percent_of_their_mean_size": 4.2}}}, {"quantity": "the adiabatic ionisation energy, in eV", "methods_and_checks": ["Single points in PySCF, in a triple-zeta basis with diffuse functions (quadruple zeta for CCSD(T)), on ωB97X-D3(BJ) structures, with a shared spin–orbit shift and, unless the value is vertical, zero-point energy. A member may never have been made. Each ion has the lowest form that any start reached. Other isomers weren't searched for, and may lie lower. The check that follows covers only the members that are marked as within it. On 23 measured adiabatic ionisation energies of transition metals' compounds (small oxides, carbonyls, Cp compounds and three monofluorides), ωB97M-V is off by a mean of 0.22 eV (2.9%), which passes the limit of 5% that was set beforehand, as do its trends."], "members": [{"member": "ZrCp(NH2) (X = Cp)", "ωB97M-V": 5.61, "PBE0-D3(BJ)": 5.71, "r²SCAN-D4": 5.82, "B2GP-PLYP-D3(BJ)": 5.72, "CCSD(T)": 5.8}, {"member": "ZrF(NH2) (X = F)", "note": "The singlet of ZrF(NH2) lies too close to its triplet to be sure of its spin.", "ωB97M-V": 6.41, "PBE0-D3(BJ)": 6.49, "r²SCAN-D4": 6.46, "B2GP-PLYP-D3(BJ)": 6.48, "CCSD(T)": 6.5}, {"member": "ZrCl(NH2) (X = Cl)", "note": "The singlet of ZrCl(NH2) lies too close to its triplet to be sure of its spin.", "ωB97M-V": 6.5, "PBE0-D3(BJ)": 6.54, "r²SCAN-D4": 6.53, "B2GP-PLYP-D3(BJ)": 6.54, "CCSD(T)": 6.57}, {"member": "Zr(NH2)2 (X = NH2, amido)", "note": "The methods disagree on the spin of Zr(NH2)2: the triplet is lower in PBE0-D3(BJ) and r²SCAN-D4, by up to 0.05 eV. The relaxed Zr(NH2)2 is taken as the singlet in every method. In ωB97M-V, Zr(NH2)2 is a mixture of spins (⟨S²⟩ is 0.58, against 0.00 for a pure singlet), and no energy is corrected for that.", "ωB97M-V": 5.98, "PBE0-D3(BJ)": 5.92, "r²SCAN-D4": 5.92, "B2GP-PLYP-D3(BJ)": 5.92, "CCSD(T)": 6.04}, {"member": "Zr(NH2)(NMe2) (X = NMe2, dimethylamido)", "note": "The methods disagree on the spin of Zr(NH2)(NMe2): the triplet is lower in PBE0-D3(BJ) and r²SCAN-D4, by up to 0.04 eV. The relaxed Zr(NH2)(NMe2) is taken as the singlet in every method. In ωB97M-V, Zr(NH2)(NMe2) is a mixture of spins (⟨S²⟩ is 0.56, against 0.00 for a pure singlet), and no energy is corrected for that.", "ωB97M-V": 5.67, "PBE0-D3(BJ)": 5.6, "r²SCAN-D4": 5.6, "B2GP-PLYP-D3(BJ)": 5.56, "CCSD(T)": 5.7}], "agreement": {"margin": 0.05, "all methods": {"on_each_member's_sign": {"agree": 5, "disagree": 0}, "on_each_pair's_order": {"agree": 8, "disagree": 1, "too_close_to_tell": 1}}, "PBE0-D3(BJ) against ωB97M-V": {"on_each_member's_sign": {"agree": 5, "disagree": 0}, "on_each_pair's_order": {"agree": 8, "disagree": 1, "too_close_to_tell": 1}, "mean_difference": 0.018, "mean_absolute_difference_as_percent_of_the_mean_size": 1.2, "mean_absolute_difference_in_changes_between_members_as_percent_of_their_mean_size": 19.0}, "r²SCAN-D4 against ωB97M-V": {"on_each_member's_sign": {"agree": 5, "disagree": 0}, "on_each_pair's_order": {"agree": 9, "disagree": 1}, "mean_difference": 0.032, "mean_absolute_difference_as_percent_of_the_mean_size": 1.4, "mean_absolute_difference_in_changes_between_members_as_percent_of_their_mean_size": 26.6}, "B2GP-PLYP-D3(BJ) against ωB97M-V": {"on_each_member's_sign": {"agree": 5, "disagree": 0}, "on_each_pair's_order": {"agree": 9, "disagree": 1}, "mean_difference": 0.01, "mean_absolute_difference_as_percent_of_the_mean_size": 1.3, "mean_absolute_difference_in_changes_between_members_as_percent_of_their_mean_size": 22.6}, "CCSD(T) against ωB97M-V": {"on_each_member's_sign": {"agree": 5, "disagree": 0}, "on_each_pair's_order": {"agree": 9, "disagree": 1}, "mean_difference": 0.088, "mean_absolute_difference_as_percent_of_the_mean_size": 1.5, "mean_absolute_difference_in_changes_between_members_as_percent_of_their_mean_size": 13.9}}}, {"quantity": "the adiabatic electron affinity, in eV", "methods_and_checks": ["Single points in PySCF, in a triple-zeta basis with diffuse functions (quadruple zeta for CCSD(T)), on ωB97X-D3(BJ) structures, with a shared spin–orbit shift and, unless the value is vertical, zero-point energy. A member may never have been made. Each ion has the lowest form that any start reached. Other isomers weren't searched for, and may lie lower. The check that follows covers only the members that are marked as within it. On 36 measured adiabatic electron affinities of transition metals' compounds (mostly oxides and carbonyls, with only two halides), ωB97M-V is off by a mean of 0.20 eV (9.8%), which passes the limit of 12% that was set beforehand, as do its trends."], "members": [{"member": "ZrCp(NH2) (X = Cp)", "note": "The methods disagree on the spin of ZrCp(NH2)⁻: the quartet is lower in PBE0-D3(BJ) and r²SCAN-D4, by up to 0.07 eV. The relaxed ZrCp(NH2)⁻ is taken as the doublet in every method. In the reference determinant of CCSD(T), ZrCp(NH2)⁻ is a mixture of spins (⟨S²⟩ is 0.99, against 0.75 for a pure doublet), which makes CCSD(T) and B2GP-PLYP-D3(BJ) less sure.", "ωB97M-V": 0.39, "PBE0-D3(BJ)": 0.28, "r²SCAN-D4": 0.35, "B2GP-PLYP-D3(BJ)": 0.22, "CCSD(T)": 0.5}, {"member": "ZrF(NH2) (X = F)", "note": "The singlet of ZrF(NH2) lies too close to its triplet to be sure of its spin.", "ωB97M-V": 0.83, "PBE0-D3(BJ)": 0.65, "r²SCAN-D4": 0.57, "B2GP-PLYP-D3(BJ)": 0.78, "CCSD(T)": 0.94}, {"member": "ZrCl(NH2) (X = Cl)", "note": "The singlet of ZrCl(NH2) lies too close to its triplet to be sure of its spin.", "ωB97M-V": 1.03, "PBE0-D3(BJ)": 0.81, "r²SCAN-D4": 0.71, "B2GP-PLYP-D3(BJ)": 0.97, "CCSD(T)": 1.13}, {"member": "Zr(NH2)2 (X = NH2, amido)", "note": "The methods disagree on the spin of Zr(NH2)2: the triplet is lower in PBE0-D3(BJ) and r²SCAN-D4, by up to 0.05 eV. The relaxed Zr(NH2)2 is taken as the singlet in every method. In ωB97M-V, Zr(NH2)2 is a mixture of spins (⟨S²⟩ is 0.58, against 0.00 for a pure singlet), and no energy is corrected for that. Its own record has more doubts.", "ωB97M-V": 0.49, "PBE0-D3(BJ)": 0.45, "r²SCAN-D4": 0.4, "B2GP-PLYP-D3(BJ)": 0.51, "CCSD(T)": 0.62}, {"member": "Zr(NH2)(NMe2) (X = NMe2, dimethylamido)", "note": "The methods disagree on the spin of Zr(NH2)(NMe2): the triplet is lower in PBE0-D3(BJ) and r²SCAN-D4, by up to 0.04 eV. The relaxed Zr(NH2)(NMe2) is taken as the singlet in every method. In ωB97M-V, Zr(NH2)(NMe2) is a mixture of spins (⟨S²⟩ is 0.56, against 0.00 for a pure singlet), and no energy is corrected for that. Its own record has more doubts.", "ωB97M-V": 0.45, "PBE0-D3(BJ)": 0.43, "r²SCAN-D4": 0.38, "B2GP-PLYP-D3(BJ)": 0.44, "CCSD(T)": 0.56}], "agreement": {"margin": 0.05, "all methods": {"on_each_member's_sign": {"agree": 5, "disagree": 0}, "on_each_pair's_order": {"agree": 7, "disagree": 0, "too_close_to_tell": 3}}, "PBE0-D3(BJ) against ωB97M-V": {"on_each_member's_sign": {"agree": 5, "disagree": 0}, "on_each_pair's_order": {"agree": 9, "disagree": 0, "too_close_to_tell": 1}, "mean_difference": -0.114, "mean_absolute_difference_as_percent_of_the_mean_size": 17.9, "mean_absolute_difference_in_changes_between_members_as_percent_of_their_mean_size": 32.5}, "r²SCAN-D4 against ωB97M-V": {"on_each_member's_sign": {"agree": 5, "disagree": 0}, "on_each_pair's_order": {"agree": 7, "disagree": 0, "too_close_to_tell": 3}, "mean_difference": -0.156, "mean_absolute_difference_as_percent_of_the_mean_size": 24.5, "mean_absolute_difference_in_changes_between_members_as_percent_of_their_mean_size": 45.2}, "B2GP-PLYP-D3(BJ) against ωB97M-V": {"on_each_member's_sign": {"agree": 5, "disagree": 0}, "on_each_pair's_order": {"agree": 9, "disagree": 0, "too_close_to_tell": 1}, "mean_difference": -0.054, "mean_absolute_difference_as_percent_of_the_mean_size": 9.7, "mean_absolute_difference_in_changes_between_members_as_percent_of_their_mean_size": 25.9}, "CCSD(T) against ωB97M-V": {"on_each_member's_sign": {"agree": 5, "disagree": 0}, "on_each_pair's_order": {"agree": 9, "disagree": 0, "too_close_to_tell": 1}, "mean_difference": 0.112, "mean_absolute_difference_as_percent_of_the_mean_size": 17.6, "mean_absolute_difference_in_changes_between_members_as_percent_of_their_mean_size": 3.6}}}, {"quantity": "the peak of the total cross section for ionisation by electrons, in Å²", "methods_and_checks": ["The binary-encounter-Bethe (BEB) model, on PySCF's Hartree–Fock orbitals with its threshold moved to DFT's ionisation energy, or on G₀W₀'s levels from ωB97X-D3(BJ). Both have core potentials beyond Ne. On 1 measured peak cross section of a transition metal's compound, BEB on Hartree–Fock's levels is off by 0.30 Å² (2.0%), but that is too few to judge."], "members": [{"member": "ZrCp(NH2) (X = Cp)", "BEB on Hartree–Fock's levels": 19.1, "BEB on G₀W₀'s levels": 21.9}, {"member": "ZrF(NH2) (X = F)", "note": "The singlet of ZrF(NH2) lies too close to its triplet to be sure of its spin.", "BEB on Hartree–Fock's levels": 8.42, "BEB on G₀W₀'s levels": 9.81}, {"member": "ZrCl(NH2) (X = Cl)", "note": "The singlet of ZrCl(NH2) lies too close to its triplet to be sure of its spin.", "BEB on Hartree–Fock's levels": 11.0, "BEB on G₀W₀'s levels": 12.5}, {"member": "Zr(NH2)2 (X = NH2, amido)", "note": "The methods disagree on the spin of Zr(NH2)2: the triplet is lower in PBE0-D3(BJ) and r²SCAN-D4, by up to 0.05 eV. The relaxed Zr(NH2)2 is taken as the singlet in every method. In ωB97M-V, Zr(NH2)2 is a mixture of spins (⟨S²⟩ is 0.58, against 0.00 for a pure singlet), and no energy is corrected for that.", "BEB on Hartree–Fock's levels": 11.2, "BEB on G₀W₀'s levels": 12.6}, {"member": "Zr(NH2)(NMe2) (X = NMe2, dimethylamido)", "note": "The methods disagree on the spin of Zr(NH2)(NMe2): the triplet is lower in PBE0-D3(BJ) and r²SCAN-D4, by up to 0.04 eV. The relaxed Zr(NH2)(NMe2) is taken as the singlet in every method. In ωB97M-V, Zr(NH2)(NMe2) is a mixture of spins (⟨S²⟩ is 0.56, against 0.00 for a pure singlet), and no energy is corrected for that.", "BEB on Hartree–Fock's levels": 15.9, "BEB on G₀W₀'s levels": 18.5}], "agreement": {"BEB on G₀W₀'s levels against BEB on Hartree–Fock's levels": {"on_each_member's_sign": {"agree": 5, "disagree": 0}, "on_each_pair's_order": {"agree": 10, "disagree": 0}, "mean_difference": 1.94, "mean_absolute_difference_as_percent_of_the_mean_size": 14.8, "mean_absolute_difference_in_changes_between_members_as_percent_of_their_mean_size": 15.3}}}, {"quantity": "the mean static electronic polarisability, in Å³", "methods_and_checks": ["ωB97M-V without its VV10 term, in PySCF, with all electrons in x2c-TZVPPall and diffuse functions. The polarisability is the electronic part alone, from the dipole in small static fields. The check that follows covers only the members that are marked as within it. On 16 measured polarisabilities (of hydrides, halides, three metallocenes and OsO4), ωB97M-V is off by a mean of 0.31 Å³ (3.6%), which passes the limit of 6% that was set beforehand, as do its trends."], "members": [{"member": "ZrCp(NH2) (X = Cp)", "ωB97M-V": 19.2}, {"member": "ZrF(NH2) (X = F)", "note": "The singlet of ZrF(NH2) lies too close to its triplet to be sure of its spin.", "ωB97M-V": 13.3}, {"member": "ZrCl(NH2) (X = Cl)", "note": "The singlet of ZrCl(NH2) lies too close to its triplet to be sure of its spin.", "ωB97M-V": 14.7}, {"member": "Zr(NH2)2 (X = NH2, amido)", "note": "The methods disagree on the spin of Zr(NH2)2: the triplet is lower in PBE0-D3(BJ) and r²SCAN-D4, by up to 0.05 eV. The relaxed Zr(NH2)2 is taken as the singlet in every method. In ωB97M-V, Zr(NH2)2 is a mixture of spins (⟨S²⟩ is 0.58, against 0.00 for a pure singlet), and no energy is corrected for that.", "ωB97M-V": 15.6}, {"member": "Zr(NH2)(NMe2) (X = NMe2, dimethylamido)", "note": "The methods disagree on the spin of Zr(NH2)(NMe2): the triplet is lower in PBE0-D3(BJ) and r²SCAN-D4, by up to 0.04 eV. The relaxed Zr(NH2)(NMe2) is taken as the singlet in every method. In ωB97M-V, Zr(NH2)(NMe2) is a mixture of spins (⟨S²⟩ is 0.56, against 0.00 for a pure singlet), and no energy is corrected for that.", "ωB97M-V": 19.7}]}]}